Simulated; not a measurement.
{"formula": "Li2Mg2Si4O11", "space_group": "P-1", "property": "band gap", "method": {"name": "HSE06, without phonons or spin–orbit coupling, but for the values that name the coupling", "program": "dft"}, "notes": ["HSE06's band edges were sought on its k-mesh, at points where the ground state's bands lie at or near their edges, and where its own levels pointed to a narrower gap. So a place that symmetry doesn't fix is usually taken from those bands, and is only rough.", "Coordinates of k are in the reciprocal axes of the conventional cell."], "structure": {"cell": {"a": 6.881, "b": 7.4, "c": 8.646, "alpha": 99.35, "beta": 101.11, "gamma": 104.73}, "sites": [["Li", "2i", 0.1077, 0.2912, 0.1949], ["Li", "2i", 0.3626, 0.749, 0.8452], ["Mg", "2i", 0.1304, 0.8814, 0.6011], ["Mg", "2i", 0.382, 0.1194, 0.3906], ["Si", "2i", 0.0202, 0.7243, 0.2251], ["Si", "2i", 0.2608, 0.1071, 0.9691], ["Si", "2i", 0.2676, 0.4754, 0.5934], ["Si", "2i", 0.4586, 0.7245, 0.2327], ["O", "2i", 0.0838, 0.9108, 0.3697], ["O", "2i", 0.1006, 0.2381, 0.9425], ["O", "2i", 0.1196, 0.4606, 0.7248], ["O", "2i", 0.1747, 0.3051, 0.4345], ["O", "2i", 0.1779, 0.9046, 0.8417], ["O", "2i", 0.2086, 0.6511, 0.181], ["O", "2i", 0.3188, 0.1149, 0.1569], ["O", "2i", 0.3164, 0.6954, 0.581], ["O", "2i", 0.4364, 0.0845, 0.627], ["O", "2i", 0.4757, 0.2408, 0.9342], ["O", "2i", 0.4806, 0.4537, 0.7043]], "relaxed_in": "r²SCAN", "starting_structure": "a calculated one from the Materials Project"}, "values": {"band_gap_eV": 6.96, "gap_type": "indirect", "valence_top_at": "near k = (−0.48, 0.24, 0.5)", "conduction_bottom_at": "Γ", "least_direct_gap_eV": 7.0, "least_direct_gap_at": "Γ", "band_gap_with_spin_orbit_eV": 6.96}, "ground_state": {"method": "r²SCAN", "program": "dft", "energy_above_hull_meV_per_atom": 13, "band_gap_eV": 5.87, "magnetic_order": "none"}, "notes_on_the_results": {"notes": ["Spin–orbit coupling doesn't change the gap in r²SCAN on this structure, and so is taken not to change HSE06's."], "on_the_method": {"known_error": "In our tests on 19 crystals other than halides to which it gave over 6 eV, HSE06 missed the measured gap, mostly an edge of absorption, by 0.65 eV on average, and was usually too narrow."}}, "run_times": {"this_property": ["HSE06 single point with band energies (38 atoms, 18 k-points, bands at 7 k-points): 52 s on 16 vCPUs (AMD EPYC).", "r²SCAN+SOC single point with band energies (38 atoms, 30 k-points, with a search for the band edges over many further k-points): 29 s on 16 vCPUs (AMD EPYC).", "Together these used 22 vCPU-minutes.", "Of these, the runs added for a study of the band edges with spin–orbit coupling (methods run: r²SCAN+SOC) used 7.7 vCPU-minutes.", "A calculation may also rest on runs that weren't added for it."]}}